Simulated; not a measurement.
{"property": "migration barrier of a dopant or an impurity", "host": "TiN", "host_structure": "rock-salt", "guest": "Ru", "defect": "Ru on a site of Ti, paired with a vacancy of Ti", "definition": "The highest point of the lowest path that was found on which the guest can travel without end in at least one direction, counted from the defect's lowest form (a form is a relaxed local minimum). As for diffusion in equilibrium, the path needn't pass through that form, though a guest that starts there has to get out of it first. Only paths on which the vacancy stays within 4.3 Å of the guest's site count, so the path has any way that the vacancy needs round the guest as well as their exchange. At most one host atom may be on a site of another element, and it has to stay near the guest. It leaves out the energy to form the vacancy.", "method": "Plane-wave PAW DFT in our DFT code, on the host's r²SCAN lattice, with the supercell fixed and all atoms free. Forms were relaxed from many starts and joined by climbing-image elastic bands, in r²SCAN at 420 eV, in 128 sites with 2×2×2 k-points. In all it took 9 relaxations and 13 bands in r²SCAN. r²SCAN's barrier is from single points on the deciding structures, at 520 eV with 4×4×4 k-points. It has no spin polarisation. There is no zero-point, thermal, spin–orbit or added dispersion term.", "known_errors": "r²SCAN missed 10 measured activation energies of solutes in Cu and Al by 0.23 eV on average (at worst 0.56 too low). No other host was checked. The search can miss a lower form or path. A second one, with other random starts and twice the effort, moved 3 of 97 barriers by over 0.1 eV. VASP, on the same structures, came within 0.02 eV of 18 r²SCAN barriers of closed-shell defects in hosts with a gap, on average, and 0.11 at worst.", "doubts": ["Some of these results are doubtful; see the notes after them."], "migration_barrier_eV": {"r2SCAN": 3.63}, "r2SCAN_barrier_is_for_travel": "in all three dimensions", "highest_hop_in_which_the_guest_moves": {"top_over_the_lowest_form_eV": {"r2SCAN": 3.05}, "top_over_its_own_lower_end_in_r2SCAN_as_relaxed_eV": 2.82}, "directions": {"about": "These are r²SCAN's as relaxed, and those by extent count from form A. Directions and planes are in the conventional cell, and stand for their equivalents, which together may span more dimensions than one path does. All but the lowest had a lighter search, and so are upper bounds.", "r2SCAN_barriers_by_extent_of_travel_eV": {"in all three dimensions": 3.57}}, "path": {"about": "Structures and energies here are r²SCAN's as relaxed, before the final single points, and energies count from form A. A letter stands for all of a form's copies by symmetry, and a hop may be taken either way. Up to five of the lowest forms are listed, with those on the path. Other atoms than those named may lie well off their sites.", "forms": {"A": {"r2SCAN_energy_eV": 0.0, "is": "Ru on a site of Ti, with a site of Ti empty 4.2 Å from its own. Nearest to the guest are 6 N at 2.12 to 2.16 Å."}, "B": {"r2SCAN_energy_eV": 0.26, "is": "Ru on a site of Ti, with a site of Ti empty 3.0 Å from its own. Nearest to the guest are 6 N at 2.12 to 2.20 Å."}, "C": {"r2SCAN_energy_eV": 4.26, "is": "Ru on a site of Ti, with a site of Ti empty 4.2 Å from its own. Nearest to the guest are 5 N at 2.12 to 2.33 Å."}, "D": {"r2SCAN_energy_eV": 5.26, "is": "Ru on a site of Ti, with a site of Ti empty 3.0 Å from its own. Nearest to the guest are 5 N at 2.09 to 2.26 Å."}}, "hops": [{"hop": 1, "between": ["B", "B"], "largest_moves": "Ti by 2.8 Å", "r2SCAN_energies_along_it_eV": [0.26, 0.68, 1.94, 3.18, 3.57, 3.18, 1.94, 0.68, 0.26], "is_the_highest": true}, {"hop": 2, "between": ["B", "B"], "largest_moves": "Ru by 2.8 Å", "r2SCAN_energies_along_it_eV": [0.26, 1.01, 2.3, 3.08, 2.54, 1.65, 0.77, 0.27]}], "a_sequence_of_hops_that_repeats": [1, 2], "at_the_highest_saddle": "Nearest to the guest are 6 N at 2.07 to 2.29 Å and 1 Ti at 2.42 Å.", "r2SCAN_top_of_the_lowest_path_found_that_passes_through_A_as_relaxed_eV": 3.95}, "r2SCAN_as_relaxed_by_sites_in_the_supercell_eV": {"128": 3.57}, "structures": {"about": "The cells are the host's r²SCAN ones. The atoms are those within 4.5 Å of the guest, in Å from it, as r²SCAN relaxed them. The saddle needn't lie beside the lowest form.", "space_group": "Fm-3m (225)", "conventional_cell_ang": [[4.233, 0.0, 0.0], [0.0, 4.233, 0.0], [0.0, 0.0, 4.233]], "supercell_ang": [[0.0, 8.465, 8.465], [8.465, 0.0, 8.465], [8.465, 8.465, 0.0]], "lowest_form": ["Ru 0.00 0.00 0.00", "N 0.00 0.00 2.12", "N -2.15 0.00 0.03", "N 0.01 2.15 0.03", "N 0.01 -2.15 0.03", "N 2.15 0.00 0.03", "N 0.01 0.00 -2.16", "Ti -2.09 0.00 -2.08", "Ti 0.01 -2.10 -2.08", "Ti 0.01 2.10 -2.08", "Ti 2.10 0.00 -2.09", "Ti -2.10 -2.11 0.02", "Ti -2.11 2.11 0.02", "Ti 2.12 2.11 0.02", "Ti 2.12 -2.11 0.02", "Ti 0.00 2.05 2.20", "Ti -2.05 0.00 2.20", "Ti 2.06 0.00 2.19", "Ti 0.01 -2.06 2.20", "N -2.11 -2.12 -2.09", "N -2.11 2.11 -2.09", "N 2.12 2.11 -2.09", "N 2.12 -2.12 -2.09", "N -2.11 2.11 2.14", "N -2.11 -2.11 2.14", "N 2.12 2.11 2.14", "N 2.12 -2.11 2.14", "Ti -4.29 0.00 0.04", "Ti 0.01 4.29 0.04", "Ti 0.01 0.00 -4.29", "Ti 0.01 -4.29 0.04", "Ti 4.30 0.00 0.04"], "highest_saddle": ["Ru 0.00 0.00 0.00", "N 0.16 -2.06 0.16", "N -2.07 0.13 0.15", "N 0.15 0.13 -2.07", "N 2.20 0.19 0.25", "N 0.25 0.19 2.20", "N -0.07 2.29 -0.07", "Ti 1.19 1.74 1.19", "Ti -1.96 0.13 -1.96", "Ti 0.15 -2.00 -1.98", "Ti -1.98 -2.00 0.15", "Ti 2.26 0.19 -1.95", "Ti -1.95 0.19 2.26", "Ti 0.16 -1.98 2.27", "Ti 2.27 -1.98 0.16", "Ti -2.04 2.27 0.18", "Ti 0.18 2.27 -2.04", "N -1.96 -1.99 -1.96", "Ti 2.42 -0.02 2.42", "N -1.95 -1.96 2.26", "N 2.26 -1.96 -1.95", "N -1.99 2.25 -1.99", "N -2.03 2.25 2.26", "N 2.26 2.25 -2.03", "N 2.29 -2.03 2.29", "N 2.46 2.26 2.46", "Ti -4.15 0.12 0.15", "Ti 0.15 0.12 -4.15", "Ti 0.16 -4.17 0.16", "Ti 0.17 4.38 0.17", "Ti 0.15 0.19 4.39", "Ti 4.39 0.19 0.15"]}, "notes_on_the_results": {"doubts": ["The lowest form has the vacancy as far from the guest as the definition allows, so they may repel, and be kept together only by the definition. r²SCAN's barrier counts from a separation of 4.2 Å, and leaves out any work to bring the vacancy there."]}, "warnings_in_any_run_including_those_set_aside": {"cutoff_below_recommended": "The cutoff of 420 eV is below the recommended 500 eV.", "neb_electronic_states": "The barrier may be based on energies from two different electronic states.", "neb_end_point": "The last end point has a residual force of 0.0791 eV/Å, so the barrier from this end point is underestimated.", "changed_orbitals": "An atom's p, d or f electrons moved to other orbitals or atoms between two SCF runs."}, "run_times": ["a stretch of the search, which is many r²SCAN relaxations and elastic bands, in our DFT code, 2 runs (127 atoms): 3,021 to 6,655 s each on 16 vCPUs (AMD EPYC).", "r²SCAN single point, at the higher cutoff and on the finer mesh, in our DFT code, 5 runs (127 atoms): 407 to 547 s each on 16 vCPUs (AMD EPYC, Intel Xeon)."]}